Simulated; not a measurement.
{"material": "CuAu(101) on CdF₂(111) (fluorite structure)", "family": "metal films on oxides and halides", "design": {"metal": "CuAu(101)", "substrate": "CdF2(111)"}, "interface": "CuAu(101) on CdF₂(111) (fluorite structure)", "metal_structure": "L1₀", "model": "A clean film on a clean face, at 0 K. It is strained to a common cell with at least six of its atoms to a layer, and never to a smaller one or a multiple of that, even where the two lattices match, so it usually meets the face at many different sites. The work of adhesion is the work to part them, or twice the metal's surface energy if that is less. The contact angle follows from it by the Young–Dupré equation.", "method": "r²SCAN+rVV10 with PAW at 450 eV, in the DFT code. The learned potential PET-MAD searched for the face's reconstruction and the film's placing, and DFT relaxed the lowest that it found, with the ceramic's lower half held and the film's outer layers rigid. There is no dipole correction. Each material's crystal and surface energy, and an insulator's band edges, were calculated once beforehand, and aren't among this design's timed runs.", "check_against_measurements": {"summary": "The work of adhesion was compared with published wetting, mostly read at second hand (Harding 1970, Ogino 1973, Li 1992, Gladkikh 2015, and others). Nearly all is of liquid drops, whose works were divided by 0.78, the median ratio of the liquids' measured tensions to the calculated surface energies. On 46 pairs, changes were 0.73 J/m² off, against 0.84 for predicting none, but changes of substrate alone were no better than predicting none, and Fe, Co and Ni on silica came out about 1 J/m² too low. So the least change is supported only for a change of metal. A single contact angle, fitted to all pairs, does better, at 0.60. Pairs that reacted in the laboratory were left out, though some are allowed here, such as Ti on MgO. The angle was not scored, and the height and the barrier are unchecked. Three pairs that were found later, on Y₂O₃ and BaTiO₃, were missed by 0.4 to 0.6 J/m², and leave those figures nearly as they are. Only 16 of the listed crystals were compared, so the rest are unchecked, as are films of Sb, Bi and compounds.", "properties": {"work of adhesion": {"bar": "missed, with an error in a change of 0.73 J/m² where at most 0.45 was allowed, and 73% of signs right where 80% were needed", "least_change_taken_as_resolved": "0.8 J/m²"}}, "failed": {"a work of adhesion's change between two substrates": "an error in a change of 0.68 J/m², against a bar of 0.45 and 0.60 for predicting no change"}}, "known_limit": "The work to part is the strained film's, while the metal's surface energy is the unstrained one. The contact angle, the cap on the work of adhesion and any interface energy therefore mix the two, and may be biased where the strain changes the film's area by over 5%, as it does in this cell. The size of that bias wasn't calculated.", "warnings": ["A barrier below about 1 eV may be no barrier at all, since r²SCAN's Fermi level stops near its own conduction edge, which lies up to 0.8 eV below HSE06's.", "The film is perfectly ordered, and none of its elements is let gather at a face. Its contact angle is only formal."], "work_of_adhesion_J_per_m2": 0.73, "work_to_part_J_per_m2": 0.73, "work_to_part_before_sides_relax_J_per_m2": 0.86, "work_to_part_by_PET_MAD_J_per_m2": 0.53, "given_back_as_sides_relax_J_per_m2": {"film": 0.02, "ceramic": 0.11}, "contact_angle_degrees": 119, "metal_surface_energy_J_per_m2": 1.41, "ceramic_surface_energy_mean_of_both_faces_J_per_m2": 0.61, "first_layer_above_highest_ceramic_atom_angstrom": 1.99, "first_layer_to_nearest_ceramic_atom": {"Au–F": {"least_angstrom": 2.57, "mean_angstrom": 2.8, "film_atoms": 9, "film_atoms_near_the_least": 6, "near_means_within_angstrom": 0.35}, "Au–Cd": {"least_angstrom": 2.97, "mean_angstrom": 3.32, "film_atoms": 9, "film_atoms_near_the_least": 4, "near_means_within_angstrom": 0.35}, "Cu–F": {"least_angstrom": 2.15, "mean_angstrom": 2.52, "film_atoms": 9, "film_atoms_near_the_least": 5, "near_means_within_angstrom": 0.35}, "Cu–Cd": {"least_angstrom": 3.1, "mean_angstrom": 3.34, "film_atoms": 9, "film_atoms_near_the_least": 6, "near_means_within_angstrom": 0.35}}, "in_the_top_angstrom_of_a_cell_of_the_bare_face": "1 F and 1 Cd", "area_angstrom2": 124.6, "film_principal_strains": [0.0425, 0.029], "angle_as_laid_between_film_shortest_in_plane_bond_and_face_shortest_repeat_degrees": 19.1, "k_mesh": [4, 2, 1], "electron_barrier_with_HSE06_edges_eV": 0.75, "ceramic_HSE06_gap_on_its_mesh_eV": 5.28, "barrier_range_over_the_middle_atoms_eV": 0.54, "barrier_definition": "The bulk's HSE06 conduction edge, lined up on the electrostatic potential at the slab's middle atoms, less the slab's r²SCAN+rVV10 Fermi level. The range is the span of those atoms' line-ups. That span is between single sites of a thin, relaxed slab, and isn't the mean's error. In 173 test designs the innermost atoms alone moved the mean by at most about 0.25 eV.", "bulk_HSE06_and_r2SCAN_edges_seconds_on_16_CPUs": 9, "crystals": ["CdF₂ is indexed in Fm-3m, with a = 5.364 Å, as DFT relaxed it. It started from the Crystallography Open Database's entry 9009006, which PET-MAD relaxed first.", "CuAu is indexed in P4/mmm, with a = 2.845 Å, c = 3.533 Å, as DFT relaxed it. It started from the Crystallography Open Database's entry 9004223, which PET-MAD relaxed first."], "structure_relaxed_by_PET_MAD": {"cell_angstrom": [[-3.793, 6.57, 0.0], [-15.173, -6.57, 0.0], [0.0, 0.0, 27.758]], "elements": ["F", "F", "F", "F", "F", "F", "F", "F", "F", "F", "Cd", "Cd", "Cd", "Cd", "Cd", "Cd", "Cd", "Cd", "Cd", "Cd", "F", "F", "F", "F", "F", "F", "F", "F", "F", "F", "F", "F", "F", "F", "F", "F", "F", "F", "F", "F", "Cd", "Cd", "Cd", "Cd", "Cd", "Cd", "Cd", "Cd", "Cd", "Cd", "F", "F", "F", "F", "F", "F", "F", "F", "F", "F", "F", "F", "F", "F", "F", "F", "F", "F", "F", "F", "Cd", "Cd", "Cd", "Cd", "Cd", "Cd", "Cd", "Cd", "Cd", "Cd", "F", "F", "F", "F", "F", "F", "F", "F", "F", "F", "Cu", "Cu", "Cu", "Cu", "Cu", "Cu", "Cu", "Cu", "Cu", "Au", "Au", "Au", "Au", "Au", "Au", "Au", "Au", "Au", "Cu", "Cu", "Cu", "Cu", "Cu", "Cu", "Cu", "Cu", "Cu", "Au", "Au", "Au", "Au", "Au", "Au", "Au", "Au", "Au", "Cu", "Cu", "Cu", "Cu", "Cu", "Cu", "Cu", "Cu", "Cu", "Au", "Au", "Au", "Au", "Au", "Au", "Au", "Au", "Au", "Cu", "Cu", "Cu", "Cu", "Cu", "Cu", "Cu", "Cu", "Cu", "Au", "Au", "Au", "Au", "Au", "Au", "Au", "Au", "Au"], "positions_angstrom": [[-11.382, 2.188, 5.5], [-9.485, -1.097, 5.5], [-7.589, 2.188, 5.5], [-5.692, 5.473, 5.5], [-5.692, -1.097, 5.5], [-3.796, 2.188, 5.5], [-17.072, -1.097, 5.5], [-15.175, -4.382, 5.5], [-13.279, -1.097, 5.5], [-11.382, -4.382, 5.5], [-13.279, 1.092, 6.283], [-11.382, -2.193, 6.283], [-9.485, 1.092, 6.283], [-7.589, 4.377, 6.283], [-7.589, -2.193, 6.283], [-5.692, 1.092, 6.283], [-3.796, 4.377, 6.283], [-1.899, 1.092, 6.283], [-15.175, -2.193, 6.283], [-13.279, -5.478, 6.283], [-15.175, -0.002, 7.06], [-13.278, -3.288, 7.06], [-11.382, -0.002, 7.06], [-9.485, 3.282, 7.06], [-9.485, -3.288, 7.06], [-7.588, -0.002, 7.06], [-5.692, 3.282, 7.06], [-3.795, -0.002, 7.06], [-1.899, 3.282, 7.06], [-3.795, 6.568, 7.06], [-13.277, 1.094, 8.609], [-11.38, -2.191, 8.609], [-9.484, 1.094, 8.609], [-7.587, 4.379, 8.609], [-7.587, -2.191, 8.609], [-5.691, 1.094, 8.609], [-3.794, 4.379, 8.609], [-1.897, 1.094, 8.609], [-15.174, -2.191, 8.609], [-13.277, -5.476, 8.609], [-15.173, 0.0, 9.387], [-13.276, -3.285, 9.387], [-11.38, 0.0, 9.387], [-9.483, 3.285, 9.387], [-9.483, -3.285, 9.387], [-7.586, 0.0, 9.387], [-5.69, 3.285, 9.387], [-3.793, 0.0, 9.387], [-1.897, 3.285, 9.387], [0.0, 0.0, 9.387], [-11.346, 2.122, 10.266], [-9.53, -1.098, 10.263], [-7.545, 2.205, 10.243], [-5.696, 5.449, 10.199], [-5.72, -1.138, 10.226], [-3.764, 2.214, 10.23], [-17.078, -1.114, 10.223], [-15.168, -4.3, 10.276], [-13.251, -1.08, 10.254], [-11.425, -4.35, 10.225], [-15.226, -0.001, 11.734], [-13.244, -3.148, 11.932], [-11.466, -0.048, 12.043], [-9.443, 3.147, 11.838], [-9.438, -3.423, 11.762], [-7.598, 0.035, 11.786], [-5.597, 3.286, 11.861], [-3.806, 0.009, 11.714], [-1.949, 3.384, 11.921], [-3.815, 6.604, 11.713], [-11.336, 2.156, 12.588], [-9.426, -1.16, 12.498], [-7.514, 2.176, 12.556], [-5.718, 5.512, 12.454], [-5.675, -1.124, 12.471], [-3.776, 2.165, 12.52], [-17.137, -1.018, 12.524], [-15.192, -4.327, 12.528], [-13.392, -1.017, 12.566], [-11.424, -4.358, 12.483], [-13.716, 1.009, 13.65], [-10.866, -2.432, 13.701], [-9.512, 0.895, 13.582], [-7.592, 4.396, 13.234], [-7.526, -2.206, 13.242], [-5.612, 1.031, 13.371], [-3.923, 4.689, 13.612], [-1.878, 1.115, 13.261], [-15.185, -2.116, 13.534], [-13.332, -5.425, 13.269], [-19.364, -1.333, 15.65], [-8.86, 6.069, 15.795], [-14.294, 0.988, 15.681], [-18.98, 1.651, 15.798], [-23.561, 2.344, 15.784], [-9.254, 3.173, 15.808], [-13.973, 3.883, 15.666], [-18.599, 4.563, 15.648], [-13.492, 6.937, 15.641], [-16.947, -0.164, 15.76], [-21.566, 0.538, 15.747], [-11.789, 2.156, 15.687], [-16.577, 2.769, 15.766], [-21.105, 3.413, 15.739], [-21.988, -2.323, 15.76], [-11.456, 5.068, 15.757], [-16.13, 5.724, 15.746], [-10.978, 7.97, 15.722], [-17.49, -1.568, 17.87], [-22.156, -0.802, 17.89], [-12.455, 0.686, 17.852], [-17.072, 1.365, 17.901], [-21.71, 2.084, 17.896], [-7.416, 2.848, 17.894], [-12.064, 3.591, 17.865], [-16.652, 4.306, 17.879], [-11.629, 6.528, 17.87], [-19.597, 0.228, 17.872], [-24.278, 1.025, 17.927], [-14.55, 2.486, 17.855], [-19.179, 3.218, 17.9], [-20.031, -2.636, 17.876], [-9.527, 4.677, 17.918], [-14.118, 5.425, 17.82], [-14.95, -0.439, 17.839], [-9.958, 1.745, 17.91], [-20.246, -1.112, 20.042], [-9.709, 6.188, 20.042], [-15.188, 1.078, 20.042], [-19.825, 1.808, 20.042], [-24.461, 2.538, 20.042], [-10.131, 3.268, 20.042], [-14.767, 3.998, 20.042], [-19.403, 4.728, 20.042], [-14.346, 6.918, 20.042], [-17.717, -0.017, 20.042], [-22.354, 0.713, 20.042], [-12.66, 2.173, 20.042], [-17.296, 2.903, 20.042], [-21.932, 3.633, 20.042], [-7.602, 4.363, 20.042], [-12.238, 5.093, 20.042], [-16.874, 5.823, 20.042], [-11.817, 8.013, 20.042], [-18.422, -1.399, 22.258], [-23.058, -0.669, 22.258], [-13.364, 0.791, 22.258], [-18.001, 1.521, 22.258], [-22.637, 2.251, 22.258], [-8.307, 2.981, 22.258], [-12.943, 3.711, 22.258], [-17.579, 4.441, 22.258], [-12.522, 6.631, 22.258], [-20.529, 0.426, 22.258], [-9.993, 7.726, 22.258], [-15.472, 2.616, 22.258], [-20.108, 3.346, 22.258], [-20.951, -2.494, 22.258], [-10.414, 4.806, 22.258], [-15.05, 5.536, 22.258], [-15.893, -0.304, 22.258], [-10.836, 1.886, 22.258]]}, "structure_relaxed_by_DFT": {"cell_angstrom": [[-3.793, 6.57, 0.0], [-15.173, -6.57, 0.0], [0.0, 0.0, 27.758]], "elements": ["F", "F", "F", "F", "F", "F", "F", "F", "F", "F", "Cd", "Cd", "Cd", "Cd", "Cd", "Cd", "Cd", "Cd", "Cd", "Cd", "F", "F", "F", "F", "F", "F", "F", "F", "F", "F", "F", "F", "F", "F", "F", "F", "F", "F", "F", "F", "Cd", "Cd", "Cd", "Cd", "Cd", "Cd", "Cd", "Cd", "Cd", "Cd", "F", "F", "F", "F", "F", "F", "F", "F", "F", "F", "F", "F", "F", "F", "F", "F", "F", "F", "F", "F", "Cd", "Cd", "Cd", "Cd", "Cd", "Cd", "Cd", "Cd", "Cd", "Cd", "F", "F", "F", "F", "F", "F", "F", "F", "F", "F", "Cu", "Cu", "Cu", "Cu", "Cu", "Cu", "Cu", "Cu", "Cu", "Au", "Au", "Au", "Au", "Au", "Au", "Au", "Au", "Au", "Cu", "Cu", "Cu", "Cu", "Cu", "Cu", "Cu", "Cu", "Cu", "Au", "Au", "Au", "Au", "Au", "Au", "Au", "Au", "Au", "Cu", "Cu", "Cu", "Cu", "Cu", "Cu", "Cu", "Cu", "Cu", "Au", "Au", "Au", "Au", "Au", "Au", "Au", "Au", "Au", "Cu", "Cu", "Cu", "Cu", "Cu", "Cu", "Cu", "Cu", "Cu", "Au", "Au", "Au", "Au", "Au", "Au", "Au", "Au", "Au"], "positions_angstrom": [[-11.382, 2.188, 5.5], [-9.485, -1.097, 5.5], [-7.589, 2.188, 5.5], [-5.692, 5.473, 5.5], [-5.692, -1.097, 5.5], [-3.796, 2.188, 5.5], [-17.072, -1.097, 5.5], [-15.175, -4.382, 5.5], [-13.279, -1.097, 5.5], [-11.382, -4.382, 5.5], [-13.279, 1.092, 6.283], [-11.382, -2.193, 6.283], [-9.485, 1.092, 6.283], [-7.589, 4.377, 6.283], [-7.589, -2.193, 6.283], [-5.692, 1.092, 6.283], [-3.796, 4.377, 6.283], [-1.899, 1.092, 6.283], [-15.175, -2.193, 6.283], [-13.279, -5.478, 6.283], [-15.175, -0.002, 7.06], [-13.278, -3.288, 7.06], [-11.382, -0.002, 7.06], [-9.485, 3.282, 7.06], [-9.485, -3.288, 7.06], [-7.588, -0.002, 7.06], [-5.692, 3.282, 7.06], [-3.795, -0.002, 7.06], [-1.899, 3.282, 7.06], [-3.795, 6.568, 7.06], [-13.277, 1.094, 8.609], [-11.38, -2.191, 8.609], [-9.484, 1.094, 8.609], [-7.587, 4.379, 8.609], [-7.587, -2.191, 8.609], [-5.691, 1.094, 8.609], [-3.794, 4.379, 8.609], [-1.897, 1.094, 8.609], [-15.174, -2.191, 8.609], [-13.277, -5.476, 8.609], [-15.173, 0.0, 9.387], [-13.276, -3.285, 9.387], [-11.38, 0.0, 9.387], [-9.483, 3.285, 9.387], [-9.483, -3.285, 9.387], [-7.586, 0.0, 9.387], [-5.69, 3.285, 9.387], [-3.793, 0.0, 9.387], [-1.897, 3.285, 9.387], [0.0, 0.0, 9.387], [-11.365, 2.14, 10.18], [-9.496, -1.084, 10.162], [-7.554, 2.203, 10.181], [-5.7, 5.449, 10.134], [-5.71, -1.128, 10.167], [-3.772, 2.208, 10.17], [-17.057, -1.104, 10.158], [-15.167, -4.329, 10.213], [-13.26, -1.073, 10.174], [-11.42, -4.382, 10.148], [-15.167, -0.042, 11.715], [-13.215, -3.132, 11.78], [-11.425, -0.063, 11.846], [-9.471, 3.136, 11.737], [-9.462, -3.371, 11.639], [-7.581, 0.054, 11.706], [-5.625, 3.259, 11.778], [-3.799, 0.019, 11.646], [-1.956, 3.374, 11.796], [-3.794, 6.546, 11.641], [-11.392, 2.139, 12.584], [-9.431, -1.134, 12.43], [-7.556, 2.159, 12.604], [-5.722, 5.49, 12.43], [-5.68, -1.121, 12.452], [-3.773, 2.188, 12.548], [-17.101, -1.049, 12.548], [-15.184, -4.334, 12.498], [-13.299, -1.042, 12.642], [-11.421, -4.357, 12.437], [-13.507, 1.152, 13.403], [-10.916, -2.389, 13.532], [-9.512, 0.921, 13.417], [-7.608, 4.398, 13.104], [-7.554, -2.196, 13.082], [-5.582, 0.999, 13.293], [-3.918, 4.603, 13.445], [-1.846, 1.087, 13.111], [-15.182, -2.19, 13.365], [-13.314, -5.405, 13.091], [-19.292, -1.284, 15.481], [-8.794, 6.035, 15.557], [-14.245, 1.005, 15.484], [-18.89, 1.618, 15.562], [-23.5, 2.33, 15.548], [-9.192, 3.2, 15.559], [-13.861, 3.868, 15.482], [-18.529, 4.532, 15.46], [-13.455, 6.871, 15.467], [-16.855, -0.199, 15.532], [-21.517, 0.53, 15.548], [-11.742, 2.136, 15.532], [-16.496, 2.754, 15.554], [-21.059, 3.401, 15.543], [-21.886, -2.334, 15.554], [-11.39, 5.074, 15.55], [-16.116, 5.717, 15.491], [-10.969, 7.983, 15.518], [-17.448, -1.573, 17.656], [-22.129, -0.817, 17.667], [-12.424, 0.662, 17.637], [-17.041, 1.347, 17.667], [-21.689, 2.072, 17.674], [-7.392, 2.852, 17.671], [-12.063, 3.606, 17.642], [-16.622, 4.309, 17.654], [-11.621, 6.53, 17.644], [-19.576, 0.229, 17.633], [-24.269, 1.014, 17.664], [-14.54, 2.484, 17.625], [-19.154, 3.197, 17.647], [-20.002, -2.655, 17.634], [-9.521, 4.679, 17.67], [-14.13, 5.434, 17.584], [-14.924, -0.448, 17.601], [-9.932, 1.762, 17.662], [-20.302, -1.107, 19.773], [-9.765, 6.193, 19.773], [-15.244, 1.083, 19.773], [-19.88, 1.813, 19.773], [-24.517, 2.543, 19.773], [-10.187, 3.273, 19.773], [-14.823, 4.003, 19.773], [-19.459, 4.733, 19.773], [-14.401, 6.923, 19.773], [-17.773, -0.012, 19.773], [-22.409, 0.718, 19.773], [-12.716, 2.178, 19.773], [-17.352, 2.908, 19.773], [-21.988, 3.638, 19.773], [-7.658, 4.368, 19.773], [-12.294, 5.098, 19.773], [-16.93, 5.828, 19.773], [-11.873, 8.018, 19.773], [-18.478, -1.394, 21.989], [-23.114, -0.664, 21.989], [-13.42, 0.796, 21.989], [-18.056, 1.526, 21.989], [-22.693, 2.256, 21.989], [-8.363, 2.986, 21.989], [-12.999, 3.716, 21.989], [-17.635, 4.446, 21.989], [-12.577, 6.636, 21.989], [-20.585, 0.431, 21.989], [-10.048, 7.731, 21.989], [-15.528, 2.621, 21.989], [-20.164, 3.351, 21.989], [-21.007, -2.489, 21.989], [-10.47, 4.811, 21.989], [-15.106, 5.541, 21.989], [-15.949, -0.299, 21.989], [-10.892, 1.891, 21.989]]}, "notes_on_the_results": {"warnings": ["The ceramic's top, from which the height is taken, is at its highest F, and 0.26 Å above the bare face's. Of the atoms in its outer 1 Å, 4 of 10 F have risen by 0.13 to 0.26 Å, 2 of 10 Cd have risen by 0.11 to 0.15 Å and 4 of 10 F have sunk by 0.16 to 0.19 Å. The rest have kept their heights within 0.1 Å."]}, "run_times": ["search of a film's placings with PET-MAD (162 atoms): 113 s on 16 vCPUs (AMD EPYC).", "r²SCAN+rVV10 relaxation of a slab, 5 runs (72 to 162 atoms): 64 to 1,334 s each on 16 vCPUs (AMD EPYC, Intel Xeon).", "r²SCAN+rVV10 levels of a slab (162 atoms): 260 s on 16 vCPUs (AMD EPYC)."]}